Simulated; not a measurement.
{"film": "amorphous In–Ga–Zn oxide (In:Ga:Zn = 2:1:3)", "defect": "one H in an oxygen vacancy", "method": "Plane-wave PAW DFT in VASP 6.6.1, with the potentials In_d, Ga_d_GW, Zn, O and H, at 450 eV, in a periodic amorphous cell of about 72 metal atoms, made self-consistent at the one k-point (¼, ¼, ¼). Each run begins with a rough one in PBEsol, which in a charged cell gives a BRMIX warning, as it starts from neutral atoms. Every run is a single point at a structure that r²SCAN relaxed in our DFT code, in a cell that a learned potential had quenched. A defect's structure is a minimum from a search about one site. It needn't be the lowest there, nor its charge the stable one. The cell has one defect for about 100 O, and a uniform background cancels any charge. Its O are matched to the perfect film's by the least movement, which also names any vacant site, and a distance from the defect is from the nearest of that site and its H. r²SCAN and LAK are meta-GGAs, and HSE06 is a screened hybrid. A shift is a core electron's binding energy, as XPS sees it, less its element's mean in the perfect cell. An initial-state shift has no hole, and is that of the depth of r²SCAN's 1s level, for the metals too. A shift with the hole comes from the cost in total energy of taking an electron from one atom's O 1s, In 3d, Ga 2p or Zn 2p shell and out of the cell, while the valence electrons relax, without spin, and the atoms and the other core electrons are held. That cost less the 1s level's depth is set against its mean over eight O, or two atoms of that metal, drawn at random from the perfect cell, and the difference is added to the initial-state shift. A defect's cell is aligned with the perfect one on the levels of the half of the atoms that lie furthest from the defect. The atoms described are any hydroxyl's O, the nearest metal to any H on metal and, where electrons are trapped, the nearby metal or pair of metals whose spheres gain most s electrons in r²SCAN. Beside an H, those must also match the metals that hold the electrons in our DFT code. If that leaves no O or no metal, the most changed one is added, which is that within 4 Å whose 1s level the defect moves most, up or down. In, Ga and Zn count as bonded to O within 2.65, 2.35 and 2.5 Å, and to H within 2.45, 2.2 and 2.25, and H to O within 1.3.", "film's_making": "The film is modelled by 7 cubic, periodic and stoichiometric cells of 162 atoms, with no surface and no hydrogen of their own. A learned potential cooled each from a melt, at 10 K/ps from 1,900 to 700 K, at no pressure. 3 more of this film's cells were dropped for beginning to crystallise. r²SCAN relaxed the cells to zero pressure, though a cube keeps a shear stress of about 1 GPa, and aged them: it put a vacancy (neutral, and +2) or a proton at each O, or a hydride beside each metal atom, relaxed, undid that and relaxed again, and kept any form that was over 0.04 eV lower with no O–O or metal–metal bond. A wider search can still find lower ones. A sputtered or ALD film isn't made so, and its structure may differ.", "known_errors": "An initial-state shift can have the wrong sign beside a defect: in our first 450 or so defects, r²SCAN's hole added 0.4 to 1.0 eV at a hydroxyl, and took 0.3 to 1.0 eV from a metal with trapped electrons, 0.2 ± 0.1 from a hydride's metal and 0.1 ± 0.2 from an O beside a vacancy. Beside a charged defect that was alone, with no free carriers, the shifts would be roughly 0.2 eV higher for each positive charge and lower for each negative one, which can be 100% of them, and that isn't added. The few drawn atoms leave the zero of the shifts with a hole unsure by about 0.04 eV, or 8% of a shift of 0.5 eV. In five defects' cells, a cutoff of 600 eV or four k-points moved r²SCAN's shifts by at most 0.01 eV, or 2% of their mean size. Between gases, such shifts were within about 5% of those of PySCF with all electrons, though each metal had only two or three gases. No larger cell was tried, and no second code has repeated a film.", "lab_check": "Against hydroxyls' measured O 1s shifts in eight crystalline hydroxides and oxyhydroxides, r²SCAN's were 14% (0.16 eV) off on average, mostly too small, which passes our bar of 25%. LAK's and HSE06's were 12% off. In amorphous InGaZnO₄, ZnGa₂O₄ and ZnAl₂O₄, seven separations of O 1s from a metal's line, less the same in that metal's own oxide, were 92% (0.23 eV) off in r²SCAN, which misses that bar, though the sources themselves scatter by 0.1 to 0.3 eV. The shifts of metal–metal bonds in GaSe and InSe had the right sign and were 33% too small, but are too few for a test. No shift at a vacancy or a hydride was checked.", "series": "XPS shifts: single H atoms in oxygen vacancies in amorphous In–Ga–Zn oxide (In:Ga:Zn = 2:1:3)", "cell": {"name": "cell 5, site 154", "atoms_with_no_defect": "In24 Ga12 Zn36 O90", "side_Å": 12.71, "film's_density_g/cm³": 6.06}, "charge": "−1", "hydrogen_is": "H on metal", "metals_about_the_vacant_site_in_the_perfect_film": "In3Zn", "atoms_within_4_Å_of_the_defect_or_described_below,_by_their_numbers_in_this_cell,_xyz_in_Å": "the vacant site: 0.22 0.40 -0.45; H 161: 0.00 0.00 0.00; In 4: -1.58 -0.47 -1.07; In 1: 1.86 0.03 0.65; O 141: -1.65 1.77 -0.86; Zn 52: -0.65 2.13 0.89; O 142: 0.75 -1.39 2.04; O 96: 1.28 2.17 1.15; Zn 58: -0.86 -2.20 1.16; O 137: 2.82 0.98 -0.97; O 81: -0.68 -2.55 -0.76; O 89: -0.67 -0.43 -2.93; O 110: -2.66 -1.39 0.71; Zn 45: 1.21 -2.55 -1.34; O 112: 2.52 -1.90 -0.03; O 77: -2.04 1.35 2.08; Ga 27: -1.37 2.82 -2.39; Zn 40: 3.32 -0.31 -2.29; In 9: 2.19 2.72 -2.53; Zn 56: 1.78 3.73 -0.11; O 155: 2.00 -1.74 -2.94; Zn 65: 1.88 -3.02 1.43; Zn 59: -3.43 0.08 1.77; O 154: 0.20 2.99 -3.36", "about_this_form": ["In r²SCAN this form's highest filled level lies over the conduction edge or within 0.3 eV of it, so in a larger cell the band may take its electrons.", "Its H is bonded as at charge +1, and metals nearby trap the two further electrons. Except in Ga-rich films with no In, such forms nearly always lie over their site's form at +1 in HSE06, even with the Fermi level at the conduction edge.", "The film doesn't go back once this defect is undone, so its changes include a lasting rearrangement."], "atoms": [{"line": "O 1s of atom 89", "is": "the most changed O within 4 Å", "neighbours_(and_how_many_O_each_metal_has)": "Zn at 1.92 Å (4 O), Zn at 1.93 Å (4 O), In at 2.08 Å (5 O)", "from_the_defect_Å": 2.77, "in_the_perfect_film": "Zn at 1.97 Å (4 O), Zn at 2.01 Å (4 O), In at 2.14 Å (6 O), In at 2.26 Å (6 O)", "moved_from_there_Å": 0.3, "initial-state_shift_in_r²SCAN_eV": -0.97, "of_which_the_change_from_the_perfect_film_eV": -0.73, "shift_with_the_hole_eV": {"r²SCAN": -1.12, "LAK": -1.14, "HSE06": -1.18}}, {"line": "In 3d of atom 4", "is": "the nearest metal to an H on metal", "neighbours": "O at 2.08, 2.25, 2.26, 2.27 and 2.29 Å; H at 1.97 Å; nearest metal Zn at 2.91 Å", "from_the_defect_Å": 1.97, "in_the_perfect_film": "O at 2.10, 2.14, 2.26, 2.28, 2.28 and 2.30 Å; nearest metal Zn at 2.95 Å", "moved_from_there_Å": 0.12, "initial-state_shift_in_r²SCAN_eV": 0.23, "of_which_the_change_from_the_perfect_film_eV": 0.1, "shift_with_the_hole_eV": {"r²SCAN": -0.02, "LAK": 0.0, "HSE06": -0.01}}, {"line": "In 3d of atom 9", "is": "a metal with a share of the trapped electrons", "neighbours": "O at 2.17, 2.25, 2.26 and 2.42 Å; nearest metal Zn at 2.65 Å", "from_the_defect_Å": 3.68, "in_the_perfect_film": "O at 2.12, 2.14, 2.19, 2.21, 2.26 and 2.59 Å; nearest metal Zn at 3.18 Å", "moved_from_there_Å": 2.12, "s_electrons_gained_in_r²SCAN": 0.2, "initial-state_shift_in_r²SCAN_eV": 0.08, "of_which_the_change_from_the_perfect_film_eV": -0.02, "shift_with_the_hole_eV": {"r²SCAN": -0.59, "LAK": -0.61, "HSE06": -0.7}}], "other_atoms_within_4_Å": {"columns": "the atom (and its neighbours), its distance from the defect in Å, its initial-state shift in r²SCAN, and the change in that from the perfect film, in eV", "rows": ["In 1 (5 O and 1 H, was 6 O) 1.97 -0.06 0.17", "O 141 (InGaZn2) 2.35 0.45 0.64", "Zn 52 (4 O, was 5 O) 2.35 0.02 0.11", "O 142 (In2Zn2) 2.58 0.36 -0.21", "O 96 (InZn3) 2.61 0.18 -0.30", "Zn 58 (4 O) 2.64 0.31 0.05", "O 137 (In3Zn) 2.71 -0.30 -0.31", "O 81 (InZn3) 2.75 0.10 -0.05", "O 110 (In2Zn2) 3.08 0.09 0.09", "Zn 45 (4 O) 3.12 -0.28 -0.08", "O 112 (InZn2, was InZn3) 3.16 -0.62 -0.48", "O 77 (Zn4) 3.21 0.01 0.06", "Ga 27 (4 O, was 5 O) 3.48 0.29 0.40", "Zn 40 (4 O) 3.67 -0.49 -0.57", "Zn 56 (3 O) 3.68 0.23 -0.77", "O 155 (InZn3, was In2Zn2) 3.73 -0.35 0.07", "Zn 65 (4 O) 3.84 -0.27 -0.09", "Zn 59 (4 O, was 5 O) 3.86 -0.18 0.06", "O 154 (InGa2) 3.89 0.18 0.09"]}, "initial-state_shifts_in_r²SCAN_of_the_cell's_89_O": {"mean_change_from_the_perfect_film_of_the_11_within_4_Å_eV": -0.1, "greatest_eV": {"here": 0.69, "at_the_same_sites_in_the_perfect_film": 0.69}, "number_over_+0.8_eV": {"here": 0, "at_the_same_sites_in_the_perfect_film": 0}}, "rough_addition_to_the_shifts_beside_the_defect_if_it_were_alone,_with_no_background_or_free_carriers,_as_a_point_charge_in_the_film's_calculated_static_permittivity_eV": -0.19, "mean_seconds_for_one_hole_on_16_vCPUs,_with_the_last_two_starting_from_r²SCAN's_orbitals": {"the start in PBEsol": 198, "r²SCAN": 316, "LAK": 458, "HSE06": 2159}, "run_times": ["r²SCAN ground state, with core levels and field gradients, in VASP, 2 runs (162 atoms): 556 to 600 s each on 16 vCPUs (AMD EPYC).", "single points with a core hole in r²SCAN, then LAK, then HSE06, in VASP, 3 runs (162 atoms): 2,457 to 4,100 s each on 16 vCPUs (AMD EPYC, Intel Xeon).", "LAK ground state, with core levels and field gradients, in VASP (162 atoms): 676 s on 16 vCPUs (AMD EPYC).", "HSE06 ground state, with core levels and field gradients, in VASP (162 atoms): 3,667 s on 16 vCPUs (AMD EPYC)."]}